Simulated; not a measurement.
{"formula": "CrSb2F", "space_group": "I4/mmm", "property": "Bader charges", "method": {"name": "r²SCAN, with Bader's analysis of the density", "program": "our DFT code", "known_error": "In our tests on over 100 crystals, our DFT code's and VASP's mean charges of an element differed by 0.01 e in the median, and by about 0.3 e at most, in perchlorates, where our DFT code's match a calculation with all the electrons."}, "notes": ["A Bader charge is not an oxidation state: in a salt it's usually smaller, and in an alloy it also counts how the atoms share the space.", "Our own script averages the atoms' charges, and gives any maximum of the density on a bond between two like atoms of a non-metal or metalloid to those atoms.", "Electrons between the atoms, as in an electride, count as an atom's unless the density has a maximum there.", "The values leave out spin–orbit coupling.", "The remaining notes are on the crystal's structure and ground state.", "r²SCAN can give a metal moments that are too large, or that the real one lacks, and can choose the wrong order."], "caution": "The crystal's structure or ground state is in some doubt; see the notes after the results.", "values": {"mean_charges_e": {"Cr": 0.75, "Sb": 0.05, "F": -0.85}, "mean_basin_volumes_Å3": {"Cr": 13.3, "Sb": 23.9, "F": 11.9}}, "structure": {"cell": {"a": 4.499, "c": 7.215}, "sites": [["Cr", "2a", 0, 0, 0], ["Sb", "4d", 0, 0.5, 0.25], ["F", "2b", 0, 0, 0.5]], "relaxed_in": "r²SCAN", "starting_structure": "a calculated one from the Alexandria database"}, "ground_state": {"method": "r²SCAN", "program": "our DFT code", "energy_above_hull_meV_per_atom": 594, "magnetic_order": "antiferromagnetic"}, "notes_on_the_results": {"notes": ["The remaining notes are on the crystal's structure and ground state.", "The crystal's relaxation began in space group Fm-3m with 4 atoms in the primitive cell, and didn't keep that symmetry.", "Against the structure on which the magnetic orders were first compared, the lowest one's relaxation strains the crystal by up to 8.3%."]}, "run_times": {"this_property": ["Our DFT code, r²SCAN single point with Bader charges (8 atoms, 1,372 k-points, spin-polarised): 17 s on 16 vCPUs (AMD EPYC)."]}}